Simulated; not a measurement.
{"subject": "A step of wet etching: the Ge–Ge bond of GeH₂(GeH₃)–GeH₃, attacked in water by ClO⁻, as an oxidant, with 3 further water molecules", "context": "The cluster is a free molecule that stands for one site of germanium, with no lattice to hold it. The etchant is met in alkaline hypochlorite. Clusters and etchants are crossed systematically, so this needn't be a workable etch, and one step's rate isn't a film's etch rate.", "cluster_smiles": "[GeH3][GeH2:1][GeH3:2]", "etchant_smiles": "[O-:3][Cl:4]", "numbered_atoms": "1 is the centre, 2 leaves it, and 3 or an atom like it attacks, and parts from 4. Protons on N, O, S and halogens are free to move, so the names are of the starting forms.", "total_charge": -1, "method": {"search": "A learned potential (OrbMol-v2), with a correction for the solvent that we fitted to DFT, searched at random for the complexes, intermediates and saddles, with protons passing directly or by way of the other molecules. It kept only paths on which the named etchant breaks the named bond, though a water may bind the centre too, and which leave the cluster's other bonds whole. So an attack by another of the molecules, on another bond or on a capping group may be faster. Most of that search ran on a quicker network that we taught to copy the potential, which then refined the lowest. All structures are closed shells, so no path by way of radicals, or of the solid's own electrons and holes, was searched.", "structures_and_vibrations": "B3LYP-D4 in PySCF, in a C-PCM continuum of water with SMD's radii (but at least 2 Å for metals), then converged the lowest candidates, followed each saddle downhill to both its ends by relaxations in short steps, and gave the vibrations, by differences of its forces. Its basis is def2-SVP on H to F, and def2-TZVP on heavier atoms without the main groups' f functions, with diffuse functions on N, chalcogens and halogens. Every structure, vibration and energy here is from DFT or beyond. ", "energies": "Final energies are single points by PySCF, in the def2-TZVPD basis with density fitting, in SMD's continuum of water at 25 °C, with SMD18's radii for Br and I and at least 2 Å for each metal. Elements past Kr have def2's scalar-relativistic core potentials, and there is no other relativity, no spin–orbit coupling and no counterpoise correction. The second continuum is C-PCM, with 1.2 times the van der Waals radii (1.32 Å for H, and at least 2.4 Å for metals) and no surface tensions. The values in a vacuum are on the same structures. There most ions with two or more negative charges don't bind their last electrons, which only the basis holds in. CCSD(T) is a composite estimate of its basis limit in a vacuum, with ωB97M-V's solvation energy added: Hartree–Fock in quadruple zeta, MP2's correlation extrapolated from triple and quadruple zeta (both by PySCF), and Psi4's DLPNO-CCSD(T) less its local MP2 in triple zeta, with its normal cut-offs, but for a tight one on pairs and looser ones on triples. The bases are jun-cc-pV(n+d)Z for H, B to F and Al to Cl, cc-pwCVnZ for the d block, and aug-cc-pwCVnZ less its highest diffuse shell for the heavier p block, with core potentials from Cu on. The d block's outer cores and the heavier p block's d shells are correlated, and other cores are frozen. On 14 small reactions of ours, the local approximation was 0.014 eV (0.6% of their mean size) from canonical CCSD(T) on average, and at most 0.04 eV (3%), and bound every complex a little too weakly.", "charges_and_bond_orders": "Charges, Wiberg's bond orders (both in intrinsic atomic orbitals) and frontier levels are ωB97M-V's in SMD. Atoms are numbered by their lines in that point's own structure, and angles are in degrees.", "free_energies": "A free energy adds to each method's energy the zero-point and thermal terms of a rigid rotor and harmonic oscillator, with Grimme's free-rotor entropy for soft modes, at 1 mol/L. Each state is the lowest arrangement that was found for it, with no symmetry number or entropy of conformers, so values are for one bond. Changes of conformer and of hydrogen bonds, the moves of protons away from an intermediate's centre or within the reactants' and products' complexes, and a metal's uptake of water are all taken to be fast.", "barriers_and_rates": "The barrier is the largest rise in free energy along the path, from the separate reactants, their complex, or any intermediate that is reached before that rise's top. B3LYP-D4, with estimated thermal terms, judges which minima off the path are so reached. But where such a minimum seemed deep enough to raise the barrier, and its way in lay within about 30 kJ/mol of that top, ωB97M-V at 25 °C settles it for all methods. Every method's barrier is along the path that is lowest by ωB97M-V, which needn't be its own lowest. Rates are Eyring's, with no tunnelling or recrossing. The continuum is that of pure water at 25 °C at every temperature, which is a rough stand-in for a hot or concentrated bath, and its own entropy is counted in the energy. Bringing molecules together costs a gas's entropy here, so a barrier from the separate reactants probably grows too fast with temperature, by roughly 15 kJ/mol in 100 K, and these rates give no reliable activation energy."}, "known_errors": "These calculations missed their check against measurements, in every method. On 31 measured rates of molecules in water, ωB97M-V's barriers are 13 kJ/mol (17%) off on average, which is over a hundredfold in rate. It orders 49 of 53 clearly different pairs of molecules' rates rightly, but its differences are about as far off as the measured ones are large. Against 19 etch rates of Si, Ge and their compounds, each taken as one site's barrier, it's 27 kJ/mol (30%) off, and orders only 16 of 21 clear pairs rightly, so it doesn't predict selectivities. Its 22 activation energies are 30 kJ/mol (51%) too low on average. No molecule tested an oxidation, fluoride's attack on Si, or any bond of Si or Ge but Si–O, and nothing tested HfO₂, ZrO₂, a low-k film or any III–V compound but AlN. For bonds of Ge, ωB97M-V rightly makes SiGe slower than Si in TMAH, but with a barrier 40 kJ/mol (46%) too high. That of Ge in H₂O₂ is 57 (83%) too high, which wrongly makes it slower than Si there, though it really etches far faster. The products' complex is the lowest oxidised form that was found, which may lie further steps beyond the last saddle. The search sought only the transfer of the oxidant's O, and not of its Cl, which may be much faster. In our own tests, three new searches in place of the one, with an earlier and less thorough way of following them up, moved 102 barriers by 4 kJ/mol (6%) on average, 13 of them by over 10, and by at most 26. Converging and vibrating the structures again in a triple-zeta basis on every atom moved 21 smaller cases' barriers by 1.2 kJ/mol (1.4%) on average, and by at most 4. The forces leave out the grid's response. Adding it, on a finer grid, moved 34 structures' free energies by 0.3 kJ/mol on average (0.4% of a typical barrier), and by at most 3.", "separate_reactants": {"about": "The zero of every level is the cluster alone at 1 mol/L, and the etchant together with its waters at 1 mol/L, each in the continuum.", "cluster": {"centre": "Ge2", "centre's_charge": 0.15, "centre's_neighbours": [{"atoms": "Ge2–Ge3", "group": "GeH₃, which leaves", "length_ang": 2.437, "bond_order": 0.99, "charge": 0.28}, {"atoms": "Ge2–Ge1", "group": "GeH₃", "length_ang": 2.437, "bond_order": 0.99, "charge": 0.28, "angle_from_the_leaving_atom": 111}, {"atoms": "Ge2–H7", "group": "H", "length_ang": 1.546, "bond_order": 0.97, "charge": -0.08, "angle_from_the_leaving_atom": 110}, {"atoms": "Ge2–H8", "group": "H", "length_ang": 1.546, "bond_order": 0.97, "charge": -0.08, "angle_from_the_leaving_atom": 110}], "highest_filled_eV": -9.348, "lowest_empty_eV": 1.337}, "etchant_with_its_waters": {"molecules": "OCl⁻ + 3 H₂O", "highest_filled_eV": -9.177, "imaginary_modes_counted_as_real_per_cm": ["35i"]}}, "mechanism": "oxidation in one step", "lowest_path_found": [{"point": "the reactants' complex", "molecules": "Ge₃H₈ + OCl⁻ + 3 H₂O", "free_energy_at_25_C_kJ_per_mol": {"ωB97M-V": 28.2, "PBE0-D3(BJ)": 29.1, "r²SCAN-D4": 28.6, "LC-ωPBE-D3(BJ)": 28.8, "ωB97M-V in C-PCM": 40.3}, "energy_without_thermal_terms_by_ωB97M-V_kJ_per_mol": -27.3, "centre": "Ge2", "centre's_charge": 0.14, "centre's_neighbours": [{"atoms": "Ge2–Ge3", "group": "GeH₃, which leaves", "length_ang": 2.436, "bond_order": 1.0, "charge": 0.27}, {"atoms": "Ge2–Ge1", "group": "GeH₃", "length_ang": 2.436, "bond_order": 0.99, "charge": 0.27, "angle_from_the_leaving_atom": 115}, {"atoms": "Ge2–H12", "group": "H", "length_ang": 1.547, "bond_order": 0.97, "charge": -0.07, "angle_from_the_leaving_atom": 108}, {"atoms": "Ge2–H13", "group": "H", "length_ang": 1.548, "bond_order": 0.96, "charge": -0.08, "angle_from_the_leaving_atom": 109}]}, {"point": "saddle 1", "what": "Between the two ends of its descents, Ge2–O4 forms, Ge3–O4 forms, Ge2–Ge3 breaks and O4–Cl5 breaks.", "unstable_mode_per_cm": "423i", "that_mode_mostly_changes": ["O4–Cl5", "Ge3–O4", "Ge2–O4"], "free_energy_at_25_C_kJ_per_mol": {"ωB97M-V": 129.1, "PBE0-D3(BJ)": 113.7, "r²SCAN-D4": 83.7, "LC-ωPBE-D3(BJ)": 161.1, "ωB97M-V in C-PCM": 121.2}, "energy_without_thermal_terms_by_ωB97M-V_kJ_per_mol": 64.8, "centre": "Ge2", "centre's_charge": 0.4, "centre's_neighbours": [{"atoms": "Ge2–Ge3", "group": "GeH₃, which leaves", "length_ang": 2.568, "bond_order": 0.72, "charge": 0.25}, {"atoms": "Ge2–Ge1", "group": "GeH₃", "length_ang": 2.524, "bond_order": 0.84, "charge": 0.15, "angle_from_the_leaving_atom": 91}, {"atoms": "Ge2–O4", "group": "O(Cl)", "length_ang": 2.032, "bond_order": 0.38, "charge": -0.64, "hydrogen_bonds_accepted": 2, "angle_from_the_leaving_atom": 67}, {"atoms": "Ge2–H12", "group": "H", "length_ang": 1.551, "bond_order": 0.93, "charge": -0.11, "angle_from_the_leaving_atom": 123}, {"atoms": "Ge2–H13", "group": "H", "length_ang": 1.548, "bond_order": 0.94, "charge": -0.11, "angle_from_the_leaving_atom": 122}], "other_changing_bonds": [{"atoms": "Ge3–O4", "length_ang": 2.578, "bond_order": 0.18}, {"atoms": "O4–Cl5", "length_ang": 1.954, "bond_order": 0.74}], "other_imaginary_modes_counted_as_real_per_cm": ["11i"]}, {"point": "the products' complex", "molecules": "Ge₃H₈O + Cl⁻ + 3 H₂O", "free_energy_at_25_C_kJ_per_mol": {"ωB97M-V": -305.6, "PBE0-D3(BJ)": -289.0, "r²SCAN-D4": -296.4, "LC-ωPBE-D3(BJ)": -302.4, "ωB97M-V in C-PCM": -295.7}, "energy_without_thermal_terms_by_ωB97M-V_kJ_per_mol": -373.8, "centre": "Ge2", "centre's_charge": 0.67, "centre's_neighbours": [{"atoms": "Ge2–Ge3", "group": "GeH₃(O), which leaves", "length_ang": 3.238, "bond_order": 0, "charge": 0.81}, {"atoms": "Ge2–Ge1", "group": "GeH₃", "length_ang": 2.435, "bond_order": 0.97, "charge": 0.26}, {"atoms": "Ge2–O4", "group": "O(Ge)", "length_ang": 1.837, "bond_order": 0.71, "charge": -0.89, "hydrogen_bonds_accepted": 2}, {"atoms": "Ge2–H12", "group": "H", "length_ang": 1.539, "bond_order": 0.94, "charge": -0.09}, {"atoms": "Ge2–H13", "group": "H", "length_ang": 1.544, "bond_order": 0.94, "charge": -0.1}]}], "barrier": {"at_25_C_kJ_per_mol": {"ωB97M-V": 129.1, "PBE0-D3(BJ)": 113.7, "r²SCAN-D4": 83.7, "LC-ωPBE-D3(BJ)": 161.1, "ωB97M-V in C-PCM": 121.2}, "range_over_the_methods_kJ_per_mol": 77.4, "that_range_as_percent_of_ωB97M-V's_barrier": 60, "by_ωB97M-V_it_runs": "from the separate reactants to saddle 1", "its_parts_by_ωB97M-V_kJ_per_mol": {"energy_in_a_vacuum": 4.5, "the_continuum": 60.3, "zero_point_energy": 7.6, "thermal_enthalpy": -0.8, "minus_T_times_entropy": 57.5}, "the_same_rise_by_the_structures'_B3LYP-D4_kJ_per_mol": 109.3}, "rates": [{"celsius": 25, "barrier_by_ωB97M-V_kJ_per_mol": 129.1, "log10_of_the_rate_per_second_with_1_mol_per_L_of_etchant": {"ωB97M-V": -9.8, "PBE0-D3(BJ)": -7.1, "r²SCAN-D4": -1.9, "LC-ωPBE-D3(BJ)": -15.4, "ωB97M-V in C-PCM": -8.4}, "log10_of_the_dilute_rate_constant_from_the_separate_reactants_by_ωB97M-V_L_per_mol_s": -9.8}, {"celsius": 80, "barrier_by_ωB97M-V_kJ_per_mol": 139.3, "log10_of_the_rate_per_second_with_1_mol_per_L_of_etchant": {"ωB97M-V": -7.7, "PBE0-D3(BJ)": -5.5, "r²SCAN-D4": -1.0, "LC-ωPBE-D3(BJ)": -12.5, "ωB97M-V in C-PCM": -6.6}}], "net_reaction": {"about": "That bond's reaction with the neutral reagent, between separate molecules in the continuum with no explicit water, each at 1 mol/L but for water, which is pure. The path's own products may differ from these, as by taking up water. Against eight measured equilibria, ωB97M-V's net reactions are 28 kJ/mol (109%) too favourable for the four in which HF replaces a borate's OH, and 6 (47%) off on average for the rest.", "smiles": "OCl + [GeH3][GeH2][GeH3] >> Cl + [GeH3][O][GeH2][GeH3]", "free_energy_at_25_C_kJ_per_mol": {"ωB97M-V": -256.7, "PBE0-D3(BJ)": -241.7, "r²SCAN-D4": -252.8, "LC-ωPBE-D3(BJ)": -258.9, "CCSD(T)": -256.9, "ωB97M-V in C-PCM": -253.0}, "energy_without_thermal_terms_by_ωB97M-V_kJ_per_mol": -259.5}, "starts_in_the_search": 8412, "series": ["Ge–GeH₃, with H or GeH₃ on the centre, in which what changes is the number of GeH₃ groups on the centre", "Ge(GeH₃)–GeH₃, with H or OH on the centre, in which what changes is the number of OH groups on the centre", "Ge(GeH₃)–GeH₃, with H or F on the centre, in which what changes is the number of F groups on the centre", "MH₂ with two M′H₃ groups, one of which leaves, in which what changes is the elements M and M′", "GeH₂(GeH₃)–GeH₃ with each etchant"], "structures_ang": {"the separate cluster": ["Ge 0.078 -1.775 1.013", "Ge -0.942 0.286 0.205", "Ge 0.616 1.564 -1.163", "H 1.325 -1.458 1.865", "H -0.905 -2.591 1.881", "H 0.518 -2.656 -0.175", "H -2.202 -0.053 -0.624", "H -1.400 1.145 1.406", "H -0.028 2.865 -1.689", "H 1.074 0.728 -2.376", "H 1.867 1.945 -0.344"], "the reactants' complex": ["Ge -1.831 -1.998 -0.325", "Ge -1.710 -0.547 1.627", "Ge -0.949 1.721 1.166", "O 1.619 -0.241 -1.068", "Cl 2.420 -1.318 -2.115", "O -0.342 0.880 -2.483", "O 2.158 -1.083 1.404", "O 3.037 2.013 -0.901", "H -2.712 -3.230 -0.021", "H -2.465 -1.251 -1.519", "H -0.437 -2.496 -0.750", "H -3.115 -0.466 2.270", "H -0.779 -1.195 2.680", "H 0.511 1.755 0.682", "H -1.840 2.380 0.095", "H -1.046 2.572 2.453", "H 0.368 0.431 -1.941", "H -1.143 0.362 -2.317", "H 1.915 -0.778 0.483", "H 1.311 -1.230 1.850", "H 2.517 1.161 -0.972", "H 2.513 2.558 -0.297"], "saddle 1": ["Ge 3.601 -1.002 -0.958", "Ge 1.276 -1.290 -0.020", "Ge 0.604 1.035 -0.879", "O -0.666 -0.831 0.366", "Cl -1.886 -2.101 1.212", "O -1.010 0.959 2.420", "O -2.831 0.070 -1.155", "O -3.384 1.757 1.072", "H 4.407 -2.331 -0.920", "H 3.611 -0.535 -2.438", "H 4.444 0.043 -0.179", "H 0.872 -2.599 -0.747", "H 1.610 -1.549 1.470", "H -0.439 1.970 -0.239", "H 1.962 1.785 -0.839", "H 0.232 0.834 -2.366", "H -0.829 0.293 1.705", "H -1.204 0.432 3.209", "H -2.032 -0.291 -0.699", "H -2.479 0.599 -1.886", "H -2.593 1.537 1.611", "H -3.266 1.214 0.262"], "the products' complex": ["Ge -1.667 2.220 0.383", "Ge -1.722 -0.213 0.464", "Ge 0.468 -1.235 2.619", "O -0.037 -0.777 0.927", "Cl 2.633 -0.390 -2.842", "O -0.329 0.630 -3.235", "O 1.860 1.015 -0.084", "O 1.045 -2.466 -0.999", "H -0.879 2.747 1.597", "H -3.101 2.782 0.429", "H -0.983 2.710 -0.908", "H -1.993 -0.902 -0.885", "H -2.665 -0.767 1.555", "H 0.212 -0.018 3.524", "H -0.383 -2.445 3.039", "H 1.958 -1.572 2.488", "H -0.541 1.096 -2.411", "H 0.599 0.322 -3.109", "H 1.189 0.391 0.273", "H 2.136 0.609 -0.934", "H 0.655 -1.880 -0.311", "H 1.547 -1.856 -1.580"]}, "run_times": ["search by a learned potential (OrbMol-v2) plus a model of solvation, 4 runs (11 to 22 atoms): 83 to 1,112 s each on 16 vCPUs (AMD EPYC).", "convergence of saddles, with the descents to their ends, by B3LYP-D4 in C-PCM water, in PySCF (22 atoms): 900 s on 8 vCPUs (AMD EPYC).", "relaxation of the lowest candidates by B3LYP-D4 in C-PCM water, in PySCF, 2 runs (22 atoms): 506 to 521 s each on 8 vCPUs (AMD EPYC).", "vibrations by B3LYP-D4 in C-PCM water, in PySCF, 4 runs (12 to 22 atoms): 108 to 744 s each on 16 vCPUs (AMD EPYC, Intel Xeon).", "relaxation of the lowest candidates by B3LYP-D4 in C-PCM water, in PySCF, 5 runs (2 to 12 atoms): 16 to 158 s each on 4 vCPUs (AMD EPYC, Intel Xeon).", "vibrations by B3LYP-D4 in C-PCM water, in PySCF, 4 runs (2 to 11 atoms): 7 to 227 s each on 4 vCPUs (AMD EPYC).", "search by a learned potential (OrbMol-v2) plus a model of solvation, 2 runs (2 to 3 atoms): 9 to 51 s each on 4 vCPUs (AMD EPYC).", "def2-TZVPD single points in PySCF, in four functionals in SMD water, and in ωB97M-V also in C-PCM and a vacuum, 8 runs (2 to 22 atoms): 9 to 864 s each on 4 vCPUs (AMD EPYC, Intel Xeon)."]}